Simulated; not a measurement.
{"formula": "La2CuSi", "space_group": "P2_1/m", "property": "plasma frequency and Fermi velocity", "method": {"name": "r²SCAN", "program": "The DFT code and BoltzTraP2 26.3.1", "known_error": "In our tests on 28 metals, its plasma frequencies missed the measured ones by 13% in the median and were mostly too high, most of all in the magnets Fe and FeSn, at 1.7 and 2.6 times the measured."}, "notes": ["BoltzTraP2 interpolated the bands from 736 irreducible k-points. The sums over the Fermi surface are at 300 K, without spin–orbit coupling. The plasma frequency is Drude's, unscreened. All electrons are taken to have one mean free path λ, which isn't calculated. Correlations that make electrons heavier are left out.", "These are the figures of the magnetic order that is given, and can change much with that order."], "caution": "The crystal's structure or ground state is in some doubt; see the notes after the results.", "values": {"plasma_frequency_eV": 2.36, "rms_fermi_velocity_1e5_m_per_s": 2.63, "resistivity_times_mean_free_path_1e-16_ohm_m2": 25.0, "lowest_plasma_frequency_eV": 2.13, "highest_plasma_frequency_eV": 2.65, "resistivity_times_mean_free_path_along_best_axis_1e-16_ohm_m2": 20.0, "resistivity_times_mean_free_path_along_worst_axis_1e-16_ohm_m2": 30.3, "spin_polarisation_of_current_percent": -15}, "structure": {"cell": {"a": 6.163, "b": 4.201, "c": 8.541, "beta": 110.83}, "sites": [["La", "2e", 0.1979, 0.25, 0.4081], ["La", "2e", 0.7235, 0.25, 0.9472], ["Cu", "2e", 0.1964, 0.25, 0.7659], ["Si", "2e", 0.6399, 0.25, 0.2929]], "relaxed_in": "r²SCAN", "starting_structure": "a calculated one from the Alexandria database"}, "ground_state": {"method": "r²SCAN", "program": "dft", "energy_above_hull_meV_per_atom": 42, "magnetic_order": "ferromagnetic", "kind_of_order_is_decided_in_this_method": false}, "notes_on_the_results": {"notes": ["The plasma frequency is 2.65 eV along b, 2.27 normal to the ab plane and 2.13 along a, with a root mean square of 2.36.", "The resistivity times λ is 20.0 × 10⁻¹⁶ Ω m² along b, 26.9 at 12° from the normal to the ab plane and 30.3 at 12° from a, with a harmonic mean of 25.0.", "The mean plasma frequency is 1.54 eV for the majority spin and 1.79 eV for the minority spin, which add in squares. In these sums the two spins have 0.27 and 0.53 states per eV and atom, with root-mean-square velocities of 2.95 and 2.45 × 10⁵ m/s. With one relaxation time, the current's spin polarisation is 15%, in favour of the minority spin.", "The remaining notes are on the crystal's structure and ground state.", "The magnetic order is undecided, since a rougher run with opposed spins, which are slight within the atomic spheres, ended near or below parallel spins and wasn't followed up. DFT often gives a metal weak moments that the real one lacks, so this one's may not be real."]}, "run_times": {"this_property": ["r²SCAN single point with band energies, 5 runs (8 atoms, 420 k-points, spin-polarised): from 45 s (bands at 104 k-points) to 83 s (bands at 320 k-points) on 16 vCPUs, summing to 5.0 min.", "BoltzTraP2, band interpolation and Boltzmann transport, 3 runs (8 atoms, 13 bands): from 4 s (104 irreducible k-points) to 6 s (736 irreducible k-points) on 4 vCPUs (AMD EPYC), summing to 14 s.", "Together these used 81 vCPU-minutes."]}}